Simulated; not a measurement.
{"formula": "Ti4VCo3", "space_group": "Pmmm", "property": "magnetic ground state among collinear orders", "method": {"name": "r²SCAN", "program": "dft", "known_error": "On metals of V to Ni other than oxides and halides in our tests, it told rightly whether a magnet has a net moment or is an antiferromagnet in 82 of 96, made strong magnets' net moments 14% too large on average, and gave moments to 13 of 22 that have no magnetic order. Its competing phases and elements may have used any of our builds. Put on one zero, their energies agreed within 0.13 meV per atom in nine of ten, but about one magnetic run in fifty ended in another state."}, "notes": ["The moments are spins alone, and a site's is that within a sphere whose radius is about 0.4 of its atom's shortest bond.", "A label such as Ti1 counts that element's sites, in the structure's order.", "The polarisation is averaged over about 0.1 eV, and is negative since it favours the spin of the negative moments.", "Moments that are too large can reverse the polarisation's sign, as they do in iron.", "r²SCAN puts the magnetic metals Cr, Fe and Co too low in energy beside many of their compounds, so one that has been made can seem unstable, most of all where that element is among its competing phases.", "In our tests r²SCAN made most magnetic metals' net moments too large, a few by over half. A weak moment can be several times too large, and even a large one may not be real."], "caution": "Some of these results are doubtful; see the notes after them.", "values": {"magnetic_order": "ferrimagnetic", "kind_of_order_is_decided_in_this_method": true, "net_moment_μB_per_formula_unit": 0.01, "magnetisation_T": 0.001, "site_moments_μB": {"Ti1": 0.21, "Ti2": 0.31, "Ti3": 0.26, "V": 1.69, "Co1": -1.44, "Co2": -1.28}, "spin_polarisation_at_fermi_level_percent": -72, "list_of_orders": [{"order": "the ground state's order (spins opposed in all of the Co2–V pairs at 3.02 Å, none of the V–V pairs at 3.04 Å and none of the Co2–Co2 pairs at 4.27 Å)", "energy_meV_per_magnetic_atom": -12.6}, {"order": "parallel spins", "energy_meV_per_magnetic_atom": 0}, {"order": "spins opposed in none of the Co2–V pairs at 3.02 Å, all of the V–V pairs at 3.04 Å and none of the Co2–Co2 pairs at 4.27 Å", "energy_meV_per_magnetic_atom": 28}]}, "structure": {"cell": {"a": 3.042, "b": 4.26, "c": 8.568}, "sites": [["Ti", "1a", 0, 0, 0], ["Ti", "1c", 0, 0, 0.5], ["Ti", "2r", 0, 0.5, 0.2583], ["V", "1f", 0.5, 0.5, 0], ["Co", "1h", 0.5, 0.5, 0.5], ["Co", "2s", 0.5, 0, 0.2521]], "relaxed_in": "r²SCAN", "starting_structure": "a calculated one from the Alexandria database"}, "ground_state": {"method": "r²SCAN", "program": "dft", "energy_above_hull_meV_per_atom": 32}, "notes_on_the_results": {"notes": ["By their coarse meshes of k-points, the list's energies can be several meV off.", "Spins are parallel out to 3.01 Å, and opposed in all of the Co2–V pairs at 3.03 Å and in none of the Co1–Co1 pairs at 3.04 Å.", "This is the lowest state found from 24 collinear starts. The list's distances and energies, per V or Co atom, are from rougher runs with fewer k-points, on the structure relaxed from parallel spins. With the two compared states relaxed and with the full k-points, this state lies 13.4 meV per V or Co atom below parallel spins. The list leaves out further states, from +34 up."]}}